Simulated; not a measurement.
{"formula": "SrAl", "space_group": "R-3m", "property": "orbital make-up of the electronic states", "method": {"name": "r²SCAN+rVV10, with Löwdin's projections of the states", "program": "our DFT code", "known_error": "In our tests on 61 crystals, our DFT code and VASP agreed within 0.05 eV on a centre and 1 point on a share nine times in ten, but another choice of orbitals often changes a share by 10 to 60% of itself, and typically moves a centre by 0.1 eV, or by 0.3 for an early metal's d and 0.7 for a metal's p."}, "notes": ["Our DFT code projects the states on free atoms' orbitals, made orthogonal by Löwdin's method, and our own script averages over energy, so counts and shares are approximate.", "A shell's centre is the mean energy of the middle 80% of its filled states, over all its element's atoms, and its marks are the means around their 10% and 90% points. Its count includes its share of the bonds, so a formally empty shell has one too.", "Energies are from the Fermi level, and states are counted down to −17 eV. A shell may have gaps between its marks, so its centre is a mean and needn't be a level. Weight in a distant band can pull a mark far out, and the centre too.", "Densities of states are of both spins, and are converged to about 5%, except beside narrow peaks and in dips. Those at the Fermi level are averaged over about 0.1 eV, so beside a steep edge they take in its tail.", "The rest of the states lies in shells that aren't named, such as most elements' outer s, or in no orbital, as between the atoms. Most metals' empty p shells aren't projected on, so their neighbours' counts and shares take in part of that weight.", "The empty d shell of Sr is projected on for the shares, and not for the counts.", "The d shell of Sr is wide enough to take in part of the neighbours' states, so its weight at the Fermi level can be too high."], "values": {"filled_shells": {"Al 3p": {"electrons_per_atom": 2.8, "centre_eV": -1.94, "lower_mark_eV": -5.2, "upper_mark_eV": -0.4}}, "states_at_the_fermi_level_per_eV_per_atom": 0.4, "mean_states_per_eV_per_atom_in_ranges_from_the_fermi_level": {"−1.5 to 0 eV": 0.68, "−0.3 to 0 eV": 0.68, "0 to 0.3 eV": 0.42, "0 to 1.5 eV": 0.76}, "shares_at_the_fermi_level_percent": {"Sr 4d": 54, "Al 3p": 30, "the rest": 16}, "states_at_the_fermi_level_per_eV_per_atom_of_its_element": {"Sr 4d": 0.43, "Al 3p": 0.24}}, "structure": {"cell": {"a": 4.495, "c": 25.21}, "sites": [["Sr", "6c", 0, 0, 0.0903], ["Al", "6c", 0, 0, 0.3328]], "relaxed_in": "r²SCAN+rVV10", "starting_structure": "a calculated one from the Alexandria database"}, "ground_state": {"method": "r²SCAN+rVV10", "program": "our DFT code", "energy_above_hull_meV_per_atom": 32, "magnetic_order": "none"}, "notes_on_the_results": {"notes": ["Within 1.5 eV of the Fermi level the density of states, per eV and atom and averaged over about 0.1 eV, is highest (0.97) at +1.20 eV. Within 1.5 eV of the Fermi level it is lowest (0.34) at +0.05 eV.", "The remaining notes are on the crystal's structure and ground state.", "Another structure of this formula, one built by analogy with a form of EuAl, in space group Pmmn, lies 21 meV per atom below the crystal."]}, "run_times": {"this_property": ["Our DFT code, r²SCAN+rVV10 single point with density of states, 2 runs (4 atoms, 9×9×9 k-mesh, 17×17×17 k-mesh for the density of states): 12 to 16 s each on 16 vCPUs (AMD EPYC).", "Of these, the runs added for the analysis of the shells (methods run: r²SCAN+rVV10) used 4.3 vCPU-minutes.", "Of these, the runs added for the analysis of the Fermi level (methods run: r²SCAN+rVV10) used 3.2 vCPU-minutes.", "A calculation may also rest on runs that weren't added for it."]}}